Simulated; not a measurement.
{"fragment": "SiH4", "formula": "SiH4", "covered_by": "PF3*, 7 in the cell, or 4.4 a nm²", "face": "PtSi(011)", "about": "Part of a network of reactions for the thermal atomic layer deposition of PtSi on itself. The slab was cut from the crystal at rev-vdW-DF2's lattice (a = 5.657, b = 3.626, c = 5.967 Å), and is 8.2 Å thick, with its lowest 50% of atoms held and Si outermost. In rev-vdW-DF2 it had the lowest surface energy of 37 endings of 9 low-index faces that aren't polar, each in its smallest cell, at chemical potentials midway between those of the film's equilibria with its two neighbouring solids. In rev-vdW-DF2's tests of this slab with Cl, CO and an adatom, a finer k-mesh than the energies' moved an energy of adsorption by up to 0.02 eV (1.4%), and more held layers by 0.11 eV (9.7%), where the percentages are of those energies' mean size.", "method": "Plane-wave PAW DFT in our DFT code. rev-vdW-DF2 made the structures and vibrations, from starts that learned potentials proposed, and r²SCAN+rVV10, optB88-vdW and RPBE are single points on those structures. optB88-vdW is close kin to rev-vdW-DF2, so their agreement shows little. RPBE has no dispersion, so it binds large fragments too weakly, to the slab and to each other. A star marks what is adsorbed. Energies are electronic, with no zero-point energy unless they say so. PET-MAD ran with D3 dispersion. The slab is Pt48Si48, with its lowest 48 atoms held, in a cell of 1.58 nm² by 30 Å, with a dipole correction. Its k-mesh is 2×2 shifted for structures and 2×2 shifted for energies, which are extrapolated from a Gaussian smearing of 0.2 eV. Each energy had a search for lower electronic states. rev-vdW-DF2's also tested for a magnet, and the other methods have spin only where it found one. In a bond or a structure the slab's atoms are marked (s) and the layer's (l), and z is from the slab's highest atom under the layer alone. Atoms count as bonded within 1.22 times the sum of their covalent radii plus 0.1 Å, and hollows of different stacking aren't told apart. Wavenumbers are with the slab held still, so by the reduced mass the stretch of a bond to one of its atoms is too low, by up to about half where that atom is much the lighter. The layer is held still too, so the stretch of a heavy atom's bond to one of its light atoms can be several times too low. The layer's copies are spectators, and whatever the equation names is added to them. Every structure has that same count, which stay whole on the slab but are arranged anew, and its energy is taken against the layer alone, as its own search arranged it, which needn't be the lowest way. What is added can squeeze the spectators into the rest of a small cell, which can cost more than on a wide face at this coverage. Only a metal atom that is added, bare or in a complex, may bond to spectators, and not if one of its ligands is their like. Any other bond to one counts as another species, and so as another step. Whether such a layer would form, or last at a process's temperature, isn't tested here.", "the_layer_alone_in_rev-vdW-DF2": {"copies_by_their_bonds": {"P to 1 Pt": 3, "P to 1 Si": 2, "P to 2 Si": 2}}, "known_errors": ["Against 9 binding energies of H, O and small molecules on Ru, Rh and Ir, derived from measurements, the mean absolute error was 0.33 eV (29% of the mean size) in rev-vdW-DF2, 0.49 (43%) in r²SCAN+rVV10, 0.33 (29%) in optB88-vdW and 0.29 (25%) in RPBE. In rev-vdW-DF2, all of them were too strong. RPBE's error is mostly that of NH₃ and two alkanes, which it binds too weakly or not at all. In rev-vdW-DF2, 7 differences between them of over 0.2 eV (0.61 on average) were 25% off, and 100% had the right sign. So rev-vdW-DF2 missed our pass mark (0.2 eV and 25%, with differences under 50% off and 85% right in sign). Trends between faces are barely tested. No measured case had a halogen, a precursor or a large ligand, or was on Mo or a compound.", "That check is of clean faces. Among spectators only two values were checked, water's binding among O on Ru and CO's barrier to burning among O on Rh (with 0.44 of a layer, against the measured 0.5), and the mean absolute error was 0.18 eV (20% of the mean size) in rev-vdW-DF2, 0.33 (37%) in r²SCAN+rVV10, 0.18 (21%) in optB88-vdW and 0.27 (30%) in RPBE. These are too few for a pass.", "A lower arrangement may exist. A fragment that is no step's reactant has seldom had such a start.", "Of 161 random states and tops on covered faces, a search twice as long from another seed found one lower by over 0.1 eV for 29 (18%), by 1.12 eV at most, and only a higher one for 25. It found one for 1 of the 2 that had none.", "In 14 random cases with no spin in the narrower cells, VASP's r²SCAN+rVV10 gave the saddles' heights over their two ends within 0.008 eV of this program's on average (1.0% of their mean size), and 0.04 eV at worst."], "search": "The learned potential PET-MAD relaxed 56 starts, and then 64 changes to the lowest. The starts brought the free molecule down onto the layer or into a hole in it, or took its poses from the clean face, so a lower form may lie behind a barrier. Some were set aside, as a spectator rose out of contact with the slab (10 starts). Another learned potential relaxed the lowest again. DFT relaxed 6 of the proposed structures.", "reaction": "SiH4(g) → SiH4*", "its_energy_eV": {"covered": {"rev-vdW-DF2": -0.23, "r²SCAN+rVV10": -0.27, "optB88-vdW": -0.33, "RPBE": 0.18, "range": "0.51 eV, 202% of their mean size (0.10 eV without RPBE)", "signs": "differ, but only by RPBE's"}, "clean": {"rev-vdW-DF2": -0.22, "r²SCAN+rVV10": -0.24, "optB88-vdW": -0.28, "RPBE": 0.13}}, "rise_from_the_clean_face_eV": {"rev-vdW-DF2": -0.01, "r²SCAN+rVV10": -0.03, "optB88-vdW": -0.05, "RPBE": 0.06, "range": "0.11 eV, of values near zero (0.04 eV without RPBE)", "signs": "differ, but only by RPBE's"}, "in_rev-vdW-DF2": {"bonded": "it lies clear of the slab", "bonded_on_the_clean_face": "no bond to the slab", "bonds_to_the_slab_Å": "none, and the nearest contact is 3.63 Å", "own_bonds_Å": {"Si1–H2": 1.5, "Si1–H3": 1.49, "Si1–H4": 1.49, "Si1–H5": 1.49}, "bader_charge_e": 0.03, "bader_charges_e": {"Si1": 2.63, "H2": -0.65, "H3": -0.65, "H4": -0.66, "H5": -0.64}, "work_function_eV": {"the_layer_alone": 5.33, "with_it": 5.33}, "wavenumbers_cm-1": "55 61 79 141 179 233 884 890 893 947 957 2145 2168 2187 2197", "to_the_nearest_spectators_Å": ["Si1–F(l) 3.22", "Si1–F(l) 3.43", "Si1–F(l) 3.52"], "structure_Å": "Si1 0.00 0.00 4.19; H2 0.04 0.03 2.70; H3 -0.81 1.15 4.69; H4 1.39 0.12 4.71; H5 -0.59 -1.29 4.65; F(l) -2.94 -0.20 2.89; F(l) 1.56 -2.69 2.73; F(l) 2.46 1.69 2.31"}, "run_times": ["a search for a fragment's layers with the learned potential PET-MAD (144 atoms): 4,446 s on 16 vCPUs (AMD EPYC).", "anneals by molecular dynamics, and relaxations with a learned potential, and not DFT (124 atoms): 162 s on one shared H100.", "relaxations with a learned potential, and not DFT, 2 runs (124 to 129 atoms): 2 s each on one shared H100.", "rev-vdW-DF2 relaxation of a slab in our DFT code, 11 runs (124 to 129 atoms): 274 to 2,402 s each on 16 vCPUs (AMD EPYC, Intel Xeon).", "rev-vdW-DF2 single point on a slab in our DFT code, with a search for lower electronic states, 6 runs (124 to 129 atoms): 36 to 1,807 s each on 16 vCPUs (AMD EPYC, Intel Xeon).", "a search for a fragment's poses with the learned potential PET-MAD (101 atoms): 230 s on 16 vCPUs (Intel Xeon).", "a search for a fragment's poses among spectators with the learned potential PET-MAD (129 atoms): 1,114 s on 16 vCPUs (AMD EPYC).", "r²SCAN+rVV10 single point on a slab in our DFT code, with a search for lower electronic states, 3 runs (124 to 129 atoms): 219 to 440 s each on 16 vCPUs (AMD EPYC, Intel Xeon).", "optB88-vdW single point on a slab in our DFT code, with a search for lower electronic states, 3 runs (124 to 129 atoms): 64 to 69 s each on 16 vCPUs (AMD EPYC).", "RPBE single point on a slab in our DFT code, with a search for lower electronic states, 3 runs (124 to 129 atoms): 43 to 158 s each on 16 vCPUs (AMD EPYC, Intel Xeon).", "rev-vdW-DF2 force constants of an adsorbate by finite differences in our DFT code (129 atoms): 739 s on 16 vCPUs (AMD EPYC)."]}